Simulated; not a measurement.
{"material": "amorphous B₆₁C₂₁N₁₈ at 2.033 g/cm³", "family": "covalent amorphous films", "design": {"base": "B", "second": "C", "second_percent": 21, "third": "N", "third_percent": 18, "fourth": null, "fourth_percent": 0, "packing": 67}, "nominal_atomic_percent": {"B": 61.0, "C": 21.0, "N": 18.0}, "method": "One cell of this glass, which learned potentials quenched from the melt and DFT then relaxed. One cell's values scatter about the glass's. Springs hindered gas molecules from forming while it was hot, and where there is Si they also hinder any O from bonding to C or H. The density is an input. So fast a quench leaves far more dangling bonds than a real film has, and the composition may really crystallise or unmix. VASP then calculated the cells in r²SCAN+rVV10 at one k-point, without spin. A cell counts as relaxed if no force is over 0.15 eV/Å. A learned potential proposes how the ions follow a strain or a field, and directions in which it slides are pinned. That can leave one cell's modulus a fifth too high. The moduli are Voigt's averages, an upper bound. Neighbours are counted within 0.4 Å of the sum of their covalent radii but not across four-membered rings, and their means are over the atoms other than hydrogen. The mean bond length averages each kind of bond's median, and leaves out bonds to hydrogen. The formation energy is from the elements' crystals and molecules, whose runs had their own cutoff and k-meshes, with no correction. The electrons' responses are plain r²SCAN's. The spectrum is of independent electrons on a finer mesh, with the empty bands raised by HSE06's shift. The index is at 633 nm, from ε∞ in a finite field, with that spectrum's dispersion. A defect's absorption can pull a cell's index below √ε∞.", "check_against_measurements": {"summary": "Against measurements on deposited films, at their measured densities, this method's mean error, and its root-mean-square error in a change, were: Young's modulus 15% high and 31% (9 cases, and 4 with no value); index 31% high and 76% (10 cases, and 7 with no value); dielectric constant κ 4% low and 23% (13 cases, and 1 with no value). Over amorphous materials of all sorts, they were 1% high and 2% for 50 bond lengths, and 1% high and 13% for 53 coordination numbers. The index did no better than predicting no change. No formation energy or thermal conductivity was compared.", "properties": {"Young's modulus": {"bar": "missed, with an error in a change of 31%, against a bar of 22% and 143% for predicting no change", "least_change_taken_as_resolved": "37%"}, "dielectric constant κ": {"bar": "missed, with an error in a change of 23%, against a bar of 15% and 40% for predicting no change", "least_change_taken_as_resolved": "27%"}, "mean bond length": {"bar": "missed, with an error in a change of 2.7% among films, against a bar of 2% and 22% for predicting no change", "least_change_taken_as_resolved": "4%"}, "mean coordination number": {"bar": "missed, with an error in a change of 13% (15% among films), against a bar of 10% and 69% for predicting no change", "least_change_taken_as_resolved": "17%"}}, "failed": {"refractive index": "an error in a change of 76%, against a bar of 3.5% and 18% for predicting no change"}}, "atoms_in_the_cell": {"B": 62, "C": 21, "N": 18}, "density_g_per_cm3": 2.033, "youngs_modulus_gpa": 197.032, "mean_coordination": 3.703, "mean_bond_length_angstrom": 1.608, "formation_energy_ev_per_atom": -0.076, "pressure_gpa": -3.716, "refractive_index": 2.694, "bulk_modulus_gpa": 120.094, "shear_modulus_gpa": 80.319, "electronic_dielectric_constant": 6.211, "hse06_gap_between_levels_at_gamma_ev": 1.193, "failures": [], "structure_from_the_learned_potential": {"cubic_cell_side_angstrom": 9.863, "positions_angstrom": {"B": [[6.545, 7.994, 9.224], [7.765, 8.781, 7.861], [3.076, 4.439, 4.851], [2.572, 9.763, 6.121], [3.881, 1.091, 5.12], [4.442, 2.518, 0.979], [9.078, 2.932, 5.613], [3.915, 7.162, 8.798], [5.507, 3.756, 2.944], [4.292, 9.649, 1.058], [6.896, 5.134, 4.738], [9.224, 2.157, 9.521], [4.631, 4.436, 6.454], [9.668, 4.667, 1.103], [5.863, 6.198, 2.663], [1.854, 4.819, 1.377], [6.476, 2.423, 5.075], [7.761, 5.387, 6.203], [2.921, 2.556, 8.826], [5.317, 8.648, 3.027], [6.179, 4.965, 8.169], [8.043, 9.016, 6.201], [7.627, 8.949, 0.708], [2.001, 6.058, 0.198], [1.646, 1.44, 6.376], [0.951, 8.526, 0.798], [7.875, 3.42, 3.35], [2.851, 0.669, 0.645], [7.087, 7.608, 4.312], [5.077, 7.811, 0.819], [9.454, 7.138, 5.359], [1.767, 7.215, 6.6], [6.1, 9.58, 8.426], [9.165, 2.209, 2.885], [9.248, 0.559, 2.978], [8.731, 9.274, 1.894], [1.192, 2.893, 7.159], [9.206, 2.792, 1.224], [2.557, 2.159, 5.054], [8.29, 7.91, 9.296], [6.432, 0.075, 4.82], [1.778, 0.672, 4.778], [0.759, 3.334, 1.775], [4.841, 1.232, 3.235], [0.348, 5.112, 6.489], [8.822, 9.577, 4.397], [5.549, 4.558, 0.607], [5.801, 9.374, 0.21], [1.239, 8.922, 4.898], [7.014, 2.35, 0.066], [2.258, 5.096, 8.053], [7.745, 1.881, 7.602], [0.567, 9.52, 2.131], [4.452, 0.069, 8.284], [7.059, 0.651, 9.851], [0.69, 3.907, 3.585], [0.16, 0.718, 9.797], [3.015, 3.142, 2.798], [8.309, 4.516, 8.698], [5.008, 2.793, 8.429], [3.321, 1.423, 6.596], [8.579, 9.7, 9.279]], "C": [[2.71, 8.443, 7.035], [5.555, 3.016, 0.073], [3.599, 8.54, 8.077], [1.379, 0.135, 0.708], [0.824, 7.162, 0.222], [8.103, 2.917, 8.772], [9.127, 5.332, 9.706], [2.238, 3.502, 4.139], [9.397, 6.781, 9.659], [6.472, 3.706, 4.157], [0.67, 9.805, 3.812], [7.468, 0.496, 8.278], [7.819, 1.959, 6.012], [3.999, 1.645, 8.009], [7.89, 0.467, 5.467], [0.659, 4.878, 2.385], [9.234, 3.289, 4.133], [2.986, 2.315, 0.483], [5.465, 1.245, 4.675], [5.374, 6.925, 9.394], [2.261, 3.162, 1.483]], "N": [[4.525, 2.62, 2.542], [5.262, 3.953, 7.535], [9.138, 5.891, 5.917], [5.539, 4.89, 2.043], [7.97, 2.95, 1.986], [8.396, 8.072, 4.892], [5.746, 5.504, 9.447], [7.462, 5.172, 7.588], [4.676, 9.842, 2.526], [2.135, 3.609, 8.082], [5.305, 7.448, 2.205], [1.53, 5.814, 7.0], [6.714, 6.273, 3.861], [6.165, 8.679, 4.186], [2.986, 5.992, 8.974], [0.922, 7.687, 5.498], [4.031, 5.092, 5.485], [0.136, 3.682, 6.565]]}}, "structure_relaxed_by_dft": {"cubic_cell_side_angstrom": 9.863, "positions_angstrom": {"B": [[6.554, 7.993, 9.284], [7.884, 8.852, 7.91], [3.07, 4.41, 4.863], [2.415, 9.727, 6.148], [4.07, 1.242, 5.119], [4.406, 2.568, 0.998], [9.054, 2.937, 5.563], [3.907, 7.162, 8.769], [5.472, 3.788, 2.945], [4.356, 0.002, 1.128], [6.924, 5.125, 4.687], [9.36, 2.12, 9.471], [4.621, 4.329, 6.48], [9.62, 4.703, 1.102], [5.81, 6.208, 2.674], [1.804, 4.777, 1.314], [6.566, 2.461, 5.042], [7.76, 5.357, 6.185], [2.867, 2.549, 8.823], [5.333, 8.699, 3.024], [6.202, 4.876, 8.151], [8.066, 9.024, 6.23], [7.638, 8.909, 0.764], [1.948, 6.035, 0.167], [1.673, 1.456, 6.357], [0.929, 8.577, 0.706], [7.835, 3.402, 3.188], [2.861, 0.756, 0.706], [7.052, 7.605, 4.328], [5.303, 7.738, 0.813], [9.429, 7.112, 5.363], [1.731, 7.181, 6.615], [6.051, 9.708, 8.536], [9.31, 2.208, 2.905], [9.228, 0.548, 2.972], [8.772, 9.164, 1.97], [1.188, 2.882, 7.125], [9.212, 2.717, 1.174], [2.613, 2.099, 4.975], [8.311, 7.924, 9.293], [6.492, 0.101, 4.793], [1.633, 0.66, 4.809], [0.696, 3.296, 1.83], [4.8, 1.325, 3.285], [0.34, 5.081, 6.458], [8.781, 9.548, 4.348], [5.53, 4.548, 0.598], [5.854, 9.302, 0.314], [1.229, 8.877, 4.879], [7.076, 2.419, 0.385], [2.245, 5.068, 8.042], [7.785, 1.904, 7.622], [0.562, 9.517, 2.15], [4.404, 0.08, 8.207], [7.073, 0.691, 0.095], [0.666, 3.956, 3.591], [0.235, 0.716, 9.76], [2.967, 3.178, 2.799], [8.371, 4.473, 8.671], [5.006, 2.751, 8.481], [3.356, 1.367, 6.566], [8.605, 9.71, 9.352]], "C": [[2.623, 8.437, 7.069], [5.548, 2.987, 0.119], [3.551, 8.564, 8.09], [1.433, 0.137, 0.789], [0.805, 7.197, 0.17], [8.156, 2.906, 8.794], [9.165, 5.314, 9.667], [2.204, 3.515, 4.135], [9.402, 6.785, 9.62], [6.515, 3.708, 4.087], [0.643, 9.784, 3.813], [7.446, 0.523, 8.329], [7.842, 1.956, 6.012], [3.94, 1.634, 8.045], [7.905, 0.467, 5.472], [0.626, 4.88, 2.352], [9.192, 3.314, 4.065], [2.956, 2.367, 0.486], [5.576, 1.301, 4.646], [5.402, 6.874, 9.378], [2.22, 3.206, 1.472]], "N": [[4.461, 2.68, 2.572], [5.284, 3.855, 7.541], [9.123, 5.86, 5.895], [5.472, 4.921, 2.037], [7.875, 2.969, 1.768], [8.355, 8.073, 4.949], [5.755, 5.462, 9.41], [7.473, 5.1, 7.56], [4.71, 0.067, 2.536], [2.119, 3.598, 8.075], [5.256, 7.476, 2.215], [1.516, 5.78, 6.983], [6.692, 6.291, 3.848], [6.154, 8.701, 4.187], [2.988, 5.998, 8.967], [0.898, 7.649, 5.494], [4.054, 5.01, 5.506], [0.137, 3.653, 6.504]]}}, "run_times": ["melt and quenches on learned NEPs in LAMMPS, and an anneal on PET-MAD-S 1.6, 6 runs (99 to 101 atoms): 5,552 to 5,737 s each on 4 vCPUs (AMD EPYC).", "r²SCAN+rVV10 relaxation in VASP, 6 runs (99 to 101 atoms): 364 to 812 s each on 16 vCPUs (AMD EPYC, Intel Xeon).", "r²SCAN response to a field in VASP, 2 runs (99 to 101 atoms): 940 to 1,188 s each on 16 vCPUs (AMD EPYC, Intel Xeon).", "r²SCAN response to a field in VASP (again, by damped steps, as the Born charges had missed their sum rule) (99 atoms): 3,797 s on 16 vCPUs (AMD EPYC).", "r²SCAN+rVV10 force constants in VASP, with no result: 470 s on 16 vCPUs (AMD EPYC).", "r²SCAN+rVV10 elastic constants in VASP, 6 runs (99 to 101 atoms): 669 to 1,065 s each on 16 vCPUs (AMD EPYC, Intel Xeon).", "HSE06 levels in VASP, 4 runs (99 to 101 atoms): 57 to 91 s each on 16 vCPUs (AMD EPYC, Intel Xeon).", "r²SCAN optical spectrum in VASP, 4 runs (99 to 101 atoms): 222 to 393 s each on 16 vCPUs (AMD EPYC, Intel Xeon).", "r²SCAN response to a field in VASP, with no result, 2 runs: 2,737 to 2,810 s each on 16 vCPUs (AMD EPYC).", "r²SCAN+rVV10 force constants in VASP (101 atoms): 579 s on 16 vCPUs (AMD EPYC)."]}